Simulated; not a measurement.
{"material": "amorphous SiO₂/largely crystalline HfO₂ with an oxide layer of 75% B and 25% Ag", "family": "dipole layers between amorphous silica and largely crystalline hafnia", "design": {"dopant": "Ag", "codopant": "B", "share": 75}, "added_cations_1e14_per_cm2": {"Ag": 1.81, "B": 5.44}, "method": "Learned potentials made this structure. NEP89 quenched the two films, and PET-MAD relaxed them, and then, with every mass set to 25 u, melted the middle of the stack at 5000 K, held it at 3200 K for 4.5 ps, cooled it to 1400 K in 9 ps and then to 100 K, and relaxed it. r²SCAN at 500 eV (PAW, Γ point, dipole correction) then relaxed it for up to 12 steps, towards 0.12 eV/Å. Atoms tagged 0 stayed where the potentials put them, and those tagged 2 moved as one body. The undoped stacks' and crystalline oxides' values were calculated beforehand in the DFT code, with the same PAW files. A threshold shift is the vacuum step of a blank, which is the same stack with a layer of HfO₂, less this stack's.", "check_against_measurements": "This method missed its check: for six elements, differences between mean shifts were 0.32 V off, where 0.25 was allowed and predicting no change gives 0.44. That supports a large change's direction, and not its size. The other quantities are unchecked. No measured shift was compared for Ag. No measured shift was compared for B.", "limits": "There is no silicon channel, gate metal or fixed charge, and the layer was put at the interface by hand. The potentials have no explicit long-range electrostatics. PET-MAD's energies favour large dipoles more than r²SCAN's do, so it probably exaggerates differences between layers. The slab's free faces can set its gap. The melt's height is fixed by an assumed volume for each oxide, which the added thickness mostly repeats.", "note": "This is one small glass. Its step scatters from glass to glass by 0.6 to 1.2 V, depending on the layer, so only the mean of many is a prediction. A state's shares are as the DFT code divides it among the atoms, and another division would give other shares.", "zero_of_the_shifts": "The blank only adds HfO₂ to HfO₂, which should shift nothing, yet its vacuum step lies 0.26 ± 0.05 V from that of the stack with no layer, for an unknown cause. So the zero of these shifts is unsure by about that much, and those from the blank were mostly more negative than the measured ones.", "threshold_shift_of_all_cells_V": {"mean": -0.613, "standard_error": 0.095, "cells": 127, "mean_from_the_stack_with_no_layer": -0.352}, "r2SCAN": {"vacuum_step_hafnia_less_silica_eV": -0.608, "slab_gap_eV": 3.74, "highest_filled_state_shares": {"O": 0.95, "Si": 0.0, "Hf": 0.05, "B": 0.0, "Ag": 0.0}, "lowest_empty_state_shares": {"O": 0.45, "Si": 0.0, "Hf": 0.43, "B": 0.01, "Ag": 0.1}, "threshold_shift_V": -1.0, "largest_force_left_eV_per_angstrom": 0.07, "dopants": {"Ag": {"effective_coordination_number": 3.82, "oxygen_bond_angstrom": 2.429, "share_of_its_oxygens_on_Si": 0.11, "share_of_its_oxygens_on_Hf": 0.89}, "B": {"effective_coordination_number": 2.98, "oxygen_bond_angstrom": 1.374, "share_of_its_oxygens_on_Si": 0.29, "share_of_its_oxygens_on_Hf": 0.65}}, "Si_O_Si_bridges": 44, "oxygens_on_one_Si": 8, "O_O_bonds": 0}, "structure_from_the_learned_potentials": {"cell_angstrom": [10.5, 10.5, 29.0], "elements": "O O O Si O Si O Si O O O Si Si O Si O Si O O Si O O O Si Si O O O Si Si O Si O Si O Si O Si O Si O O Si O Si O O O O Si O O O O O O O O O O Si O Si O Si O O O O O Si O Hf Hf O Hf O O O O O O Hf O Hf Hf O Hf O Hf O O O O O Hf Hf Hf O O Hf O Hf O O O O Hf Hf O O O Hf O O O Hf O O Hf O O O Hf O O O O O O Hf O Hf O O O Hf O O Hf O O Hf O O O O O B B Ag B O O Ag O O O B O B B", "tags": "111010011010001111101001000000111001010101100100101101010011110010001110222112122122121111221112111212121121212122121122212221212111212212121221111111111111111111", "positions_angstrom": [[2.515, 5.913, 10.178], [2.695, 7.792, 12.394], [4.506, 0.413, 10.073], [3.048, 6.274, 8.714], [5.799, 6.061, 10.425], [3.704, 4.766, 6.249], [3.866, 1.414, 7.76], [4.713, 0.435, 11.672], [9.51, 1.688, 15.175], [5.513, 8.206, 5.635], [7.966, 6.126, 12.043], [8.765, 9.824, 6.567], [5.03, 0.634, 8.576], [2.208, 0.648, 5.811], [2.204, 9.23, 11.871], [6.121, 10.186, 12.014], [5.666, 7.274, 9.288], [8.424, 8.717, 11.736], [8.39, 1.401, 10.066], [8.962, 6.721, 6.758], [7.539, 4.889, 15.08], [8.94, 5.704, 8.038], [10.147, 10.12, 5.723], [6.081, 4.453, 14.509], [7.987, 1.631, 8.554], [7.657, 6.452, 5.788], [0.04, 3.918, 9.195], [5.44, 9.821, 7.685], [5.764, 9.775, 6.078], [8.961, 4.293, 8.835], [3.362, 10.308, 12.343], [6.811, 8.804, 11.562], [1.155, 1.404, 9.504], [3.611, 1.467, 6.159], [2.461, 5.691, 5.646], [6.351, 6.168, 11.98], [8.666, 0.412, 7.757], [8.717, 1.779, 11.577], [1.766, 6.825, 7.893], [1.003, 10.269, 9.379], [6.324, 6.992, 7.832], [8.359, 4.384, 10.336], [1.66, 5.166, 11.306], [6.371, 1.542, 8.627], [6.106, 6.777, 6.226], [0.651, 9.351, 12.42], [8.414, 3.063, 7.905], [5.112, 5.533, 5.823], [2.114, 9.457, 10.257], [1.471, 6.856, 6.284], [6.419, 8.529, 9.997], [10.103, 9.845, 10.095], [4.819, 0.511, 5.483], [2.218, 7.01, 14.619], [8.879, 8.308, 7.163], [5.717, 5.136, 13.056], [3.632, 4.993, 7.87], [3.628, 3.132, 5.837], [4.936, 4.652, 15.634], [10.138, 2.532, 11.398], [9.731, 9.673, 11.671], [9.139, 0.483, 12.428], [1.202, 9.896, 6.229], [1.726, 8.403, 5.75], [9.098, 5.048, 11.679], [1.096, 9.805, 7.834], [4.09, 7.516, 8.913], [7.354, 10.024, 5.75], [5.011, 1.891, 12.329], [1.874, 3.58, 10.982], [0.692, 2.799, 10.196], [10.402, 6.494, 6.017], [4.136, 9.418, 23.083], [9.393, 9.413, 23.095], [5.283, 0.664, 23.517], [6.348, 9.455, 19.076], [9.248, 4.147, 13.006], [0.357, 2.412, 21.699], [1.104, 3.392, 15.025], [5.608, 5.916, 21.698], [5.279, 4.167, 23.512], [4.122, 7.516, 19.581], [4.132, 5.914, 23.083], [8.139, 2.413, 21.512], [9.665, 3.796, 14.862], [1.474, 0.664, 21.981], [6.243, 4.074, 19.915], [8.364, 0.206, 16.519], [5.387, 2.774, 17.884], [2.518, 6.158, 19.181], [0.36, 9.414, 21.7], [8.134, 5.916, 21.512], [6.509, 0.866, 19.871], [2.266, 7.783, 17.648], [1.472, 4.539, 19.8], [1.469, 7.663, 21.977], [3.821, 3.759, 16.996], [7.533, 3.484, 18.315], [6.793, 7.679, 19.88], [2.843, 0.669, 23.456], [4.804, 1.935, 19.601], [0.036, 7.659, 23.51], [5.762, 6.01, 19.385], [5.278, 7.665, 23.514], [4.16, 5.145, 18.537], [9.066, 3.823, 19.468], [8.097, 0.665, 23.474], [8.474, 6.139, 16.513], [4.133, 2.414, 23.085], [8.132, 9.629, 18.182], [2.882, 5.911, 21.494], [1.74, 0.451, 19.488], [1.47, 4.162, 21.978], [2.888, 9.425, 21.496], [7.052, 5.513, 17.893], [5.614, 9.417, 21.704], [0.105, 4.102, 18.383], [1.992, 5.036, 17.221], [2.839, 4.166, 23.452], [9.391, 2.41, 23.095], [0.354, 5.912, 21.695], [10.165, 10.057, 15.844], [8.094, 7.665, 23.469], [6.724, 4.165, 21.994], [0.036, 4.161, 23.513], [4.4, 10.436, 19.044], [2.886, 2.412, 21.494], [0.708, 2.206, 18.16], [2.84, 7.666, 23.446], [10.104, 5.856, 15.24], [2.841, 9.133, 19.271], [10.147, 6.372, 17.762], [9.388, 5.911, 23.094], [7.521, 7.794, 15.999], [8.093, 4.164, 23.468], [8.143, 9.422, 21.513], [1.241, 6.646, 16.288], [0.04, 0.662, 23.516], [1.423, 7.764, 19.934], [6.728, 0.666, 21.998], [6.657, 9.979, 15.687], [5.613, 2.415, 21.705], [6.723, 7.666, 21.995], [3.16, 2.374, 15.659], [6.054, 7.687, 12.464], [7.804, 1.788, 17.409], [7.371, 2.39, 12.216], [3.016, 2.288, 18.562], [2.376, 6.79, 13.29], [6.567, 8.717, 16.316], [9.658, 8.333, 19.373], [1.792, 1.637, 18.742], [1.356, 1.013, 15.008], [6.132, 2.842, 14.164], [4.894, 0.888, 15.56], [2.224, 5.52, 12.783], [0.073, 5.628, 11.298], [9.109, 4.039, 16.889], [0.042, 0.734, 15.279], [5.7, 8.575, 17.357], [6.182, 2.355, 12.873], [1.869, 2.276, 15.19]]}, "structure_after_r2SCAN": {"cell_angstrom": [10.5, 10.5, 29.0], "elements": "O O O Si O Si O Si O O O Si Si O Si O Si O O Si O O O Si Si O O O Si Si O Si O Si O Si O Si O Si O O Si O Si O O O O Si O O O O O O O O O O Si O Si O Si O O O O O Si O Hf Hf O Hf O O O O O O Hf O Hf Hf O Hf O Hf O O O O O Hf Hf Hf O O Hf O Hf O O O O Hf Hf O O O Hf O O O Hf O O Hf O O O Hf O O O O O O Hf O Hf O O O Hf O O Hf O O Hf O O O O O B B Ag B O O Ag O O O B O B B", "tags": "111010011010001111101001000000111001010101100100101101010011110010001110222112122122121111221112111212121121212122121122212221212111212212121221111111111111111111", "positions_angstrom": [[2.519, 5.919, 10.175], [2.724, 7.846, 12.327], [4.506, 0.452, 10.077], [3.048, 6.274, 8.714], [5.792, 6.1, 10.375], [3.704, 4.766, 6.249], [3.866, 1.414, 7.76], [4.731, 0.498, 11.675], [9.397, 2.014, 15.111], [5.513, 8.206, 5.635], [7.944, 6.222, 11.954], [8.765, 9.824, 6.567], [5.03, 0.634, 8.576], [2.208, 0.648, 5.811], [2.228, 9.295, 11.855], [6.147, 10.255, 11.979], [5.667, 7.315, 9.269], [8.433, 8.773, 11.718], [8.383, 1.438, 10.077], [8.962, 6.721, 6.758], [7.41, 5.183, 14.971], [8.94, 5.704, 8.038], [10.147, 10.12, 5.723], [5.983, 4.634, 14.434], [7.987, 1.631, 8.554], [7.657, 6.452, 5.788], [0.04, 3.918, 9.195], [5.44, 9.821, 7.685], [5.764, 9.775, 6.078], [8.961, 4.293, 8.835], [3.378, 10.369, 12.34], [6.825, 8.868, 11.529], [1.158, 1.436, 9.508], [3.611, 1.467, 6.159], [2.461, 5.691, 5.646], [6.329, 6.244, 11.916], [8.666, 0.412, 7.757], [8.71, 1.817, 11.595], [1.766, 6.825, 7.893], [1.013, 10.303, 9.372], [6.324, 6.992, 7.832], [8.342, 4.404, 10.321], [1.64, 5.208, 11.305], [6.371, 1.542, 8.627], [6.106, 6.777, 6.226], [0.675, 9.404, 12.411], [8.414, 3.063, 7.905], [5.112, 5.533, 5.823], [2.135, 9.511, 10.242], [1.471, 6.856, 6.284], [6.427, 8.576, 9.965], [10.117, 9.884, 10.095], [4.819, 0.511, 5.483], [2.135, 7.194, 14.549], [8.879, 8.308, 7.163], [5.641, 5.215, 12.942], [3.632, 4.993, 7.87], [3.628, 3.132, 5.837], [4.812, 4.905, 15.51], [10.13, 2.568, 11.414], [9.747, 9.719, 11.671], [9.153, 0.52, 12.437], [1.202, 9.896, 6.229], [1.726, 8.403, 5.75], [9.072, 5.133, 11.625], [1.096, 9.805, 7.834], [4.09, 7.516, 8.913], [7.354, 10.024, 5.75], [5.016, 1.949, 12.347], [1.855, 3.616, 11.014], [0.689, 2.822, 10.218], [10.402, 6.494, 6.017], [3.979, 9.887, 22.967], [9.236, 9.882, 22.98], [5.126, 1.134, 23.401], [6.147, 9.917, 18.977], [9.193, 4.258, 12.957], [0.2, 2.882, 21.583], [0.989, 3.705, 15.017], [5.452, 6.386, 21.582], [5.122, 4.637, 23.397], [3.964, 8.004, 19.475], [3.975, 6.384, 22.967], [7.982, 2.882, 21.396], [9.564, 4.112, 14.846], [1.317, 1.134, 21.865], [6.064, 4.541, 19.807], [8.168, 0.628, 16.391], [5.197, 3.224, 17.822], [2.373, 6.626, 19.075], [0.203, 9.884, 21.584], [7.977, 6.386, 21.396], [6.334, 1.346, 19.752], [2.098, 8.211, 17.535], [1.307, 5.018, 19.704], [1.312, 8.133, 21.861], [3.636, 4.177, 16.917], [7.35, 3.896, 18.214], [6.635, 8.142, 19.764], [2.686, 1.139, 23.34], [4.615, 2.402, 19.534], [-0.121, 8.128, 23.395], [5.619, 6.471, 19.252], [5.122, 8.134, 23.398], [4.013, 5.632, 18.392], [8.867, 4.255, 19.378], [7.94, 1.134, 23.358], [8.298, 6.521, 16.362], [3.977, 2.884, 22.969], [7.912, 10.107, 18.071], [2.725, 6.38, 21.378], [1.569, 0.922, 19.396], [1.313, 4.632, 21.862], [2.731, 9.895, 21.38], [6.896, 5.924, 17.768], [5.457, 9.887, 21.588], [-0.083, 4.568, 18.325], [1.808, 5.47, 17.136], [2.682, 4.635, 23.336], [9.234, 2.88, 22.979], [0.197, 6.381, 21.579], [9.993, 10.378, 15.804], [7.937, 8.135, 23.353], [6.567, 4.635, 21.878], [-0.121, 4.631, 23.397], [4.218, 10.908, 18.934], [2.73, 2.882, 21.379], [0.525, 2.677, 18.086], [2.683, 8.136, 23.33], [9.958, 6.203, 15.126], [2.666, 9.599, 19.154], [9.935, 6.806, 17.63], [9.231, 6.38, 22.978], [7.32, 8.171, 15.892], [7.936, 4.633, 23.352], [7.986, 9.892, 21.397], [1.059, 7.06, 16.195], [-0.117, 1.131, 23.4], [1.265, 8.222, 19.822], [6.572, 1.135, 21.882], [6.478, 10.362, 15.564], [5.456, 2.884, 21.589], [6.567, 8.135, 21.879], [3.029, 2.694, 15.64], [6.043, 7.758, 12.415], [7.568, 2.236, 17.206], [7.379, 2.42, 12.262], [2.832, 2.768, 18.492], [2.342, 6.891, 13.249], [6.387, 9.112, 16.22], [9.391, 8.707, 19.381], [1.612, 2.108, 18.661], [1.232, 1.314, 14.998], [6.101, 3.015, 14.148], [4.681, 1.197, 15.553], [2.17, 5.607, 12.782], [0.057, 5.686, 11.246], [8.953, 4.441, 16.817], [-0.087, 1.043, 15.25], [5.52, 8.999, 17.267], [6.176, 2.447, 12.89], [1.741, 2.583, 15.179]]}, "run_times": ["melt and quench of 2 cells with the learned potential PET-MAD, 64 runs (162 atoms): 2,825 to 5,617 s each on 4 vCPUs (AMD EPYC, Intel Xeon).", "r²SCAN relaxation, 127 runs (162 atoms): 125 to 1,172 s each on 16 vCPUs (AMD EPYC, Intel Xeon).", "HSE06 single point, 4 runs (162 atoms): 470 to 717 s each on 16 vCPUs (AMD EPYC, Intel Xeon)."]}